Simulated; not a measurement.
{"formula": "C12H10Br2HgN2", "space_group": "P-1", "property": "electric field gradients and quadrupole couplings", "method": {"name": "r²SCAN+rVV10", "program": "dft", "known_error": "These runs use's own PAW data, which differ from the ground state's."}, "notes": ["The gradients are for atoms at rest. Vzz is the tensor's principal value of largest size. A coupling is the size of eQVzz/h, for the isotope's tabulated quadrupole moment Q (Stone, IAEA, INDC(NDS)-0833, 2021). A site's number counts its element's sites in the structure's order.", "Spin–orbit coupling is left out, which can move the gradients at and beside Hg. In our tests it moved some heavy elements' by next to nothing, and Bi's in Bi₂Se₃ by over half.", "We haven't compared a gradient at Hg with measurement, so the known error doesn't cover it.", "Our tests had no ²H, and no ¹⁴N in a molecule. Where water or a CH₃, NH₃ or NH₄ group turns, a measured coupling is an average, and can be far smaller.", "The remaining notes are on the crystal's structure and ground state.", "In a crystal of molecules, the gap in r²SCAN+rVV10 was typically 35 to 45% narrower than by G₀W₀ in our tests."], "caution": "Some of these results are doubtful; see the notes after them.", "values": {"sites": {"N1": {"Vzz_1e21_V_per_m2": -5.74, "asymmetry": 0.14, "isotope": "14N", "quadrupole_coupling_size_MHz": 2.84, "highest_NQR_line_MHz": 2.22}, "N2": {"Vzz_1e21_V_per_m2": -7.7, "asymmetry": 0.29, "isotope": "14N", "quadrupole_coupling_size_MHz": 3.81, "highest_NQR_line_MHz": 3.13}, "H1": {"Vzz_1e21_V_per_m2": 2.73, "asymmetry": 0.05, "isotope": "2H", "quadrupole_coupling_size_MHz": 0.189, "highest_NQR_line_MHz": 0.144}, "H2": {"Vzz_1e21_V_per_m2": 2.69, "asymmetry": 0.03, "isotope": "2H", "quadrupole_coupling_size_MHz": 0.186, "highest_NQR_line_MHz": 0.141}, "H3": {"Vzz_1e21_V_per_m2": 2.59, "asymmetry": 0.08, "isotope": "2H", "quadrupole_coupling_size_MHz": 0.179, "highest_NQR_line_MHz": 0.137}, "H4": {"Vzz_1e21_V_per_m2": 2.65, "asymmetry": 0.07, "isotope": "2H", "quadrupole_coupling_size_MHz": 0.183, "highest_NQR_line_MHz": 0.14}, "H5": {"Vzz_1e21_V_per_m2": 2.47, "asymmetry": 0.09, "isotope": "2H", "quadrupole_coupling_size_MHz": 0.171, "highest_NQR_line_MHz": 0.132}, "H6": {"Vzz_1e21_V_per_m2": 2.72, "asymmetry": 0.08, "isotope": "2H", "quadrupole_coupling_size_MHz": 0.188, "highest_NQR_line_MHz": 0.145}, "H7": {"Vzz_1e21_V_per_m2": 2.69, "asymmetry": 0.08, "isotope": "2H", "quadrupole_coupling_size_MHz": 0.186, "highest_NQR_line_MHz": 0.143}, "H8": {"Vzz_1e21_V_per_m2": 2.78, "asymmetry": 0.06, "isotope": "2H", "quadrupole_coupling_size_MHz": 0.192, "highest_NQR_line_MHz": 0.147}, "H9": {"Vzz_1e21_V_per_m2": 2.75, "asymmetry": 0.06, "isotope": "2H", "quadrupole_coupling_size_MHz": 0.19, "highest_NQR_line_MHz": 0.145}, "H10": {"Vzz_1e21_V_per_m2": 2.77, "asymmetry": 0.05, "isotope": "2H", "quadrupole_coupling_size_MHz": 0.192, "highest_NQR_line_MHz": 0.146}, "Hg": {"Vzz_1e21_V_per_m2": -17.9, "asymmetry": 0.37, "Vzz_axis": "at 25° to its shortest bond (to N)", "isotope": "201Hg", "quadrupole_coupling_size_MHz": 168, "highest_NQR_line_MHz": 85.7}, "C1": {"Vzz_1e21_V_per_m2": 3.55, "asymmetry": 0.08}, "C2": {"Vzz_1e21_V_per_m2": 4.37, "asymmetry": 0.03}, "C3": {"Vzz_1e21_V_per_m2": 3.65, "asymmetry": 0.77}, "C4": {"Vzz_1e21_V_per_m2": 3.62, "asymmetry": 0.15}, "C5": {"Vzz_1e21_V_per_m2": 2.61, "asymmetry": 0.82}, "C6": {"Vzz_1e21_V_per_m2": 3.73, "asymmetry": 0.17}, "C7": {"Vzz_1e21_V_per_m2": -2.82, "asymmetry": 0.28}, "C8": {"Vzz_1e21_V_per_m2": 3.19, "asymmetry": 0.22}, "C9": {"Vzz_1e21_V_per_m2": 3.0, "asymmetry": 0.17}, "C10": {"Vzz_1e21_V_per_m2": 3.39, "asymmetry": 0.07}, "C11": {"Vzz_1e21_V_per_m2": 3.42, "asymmetry": 0.06}, "C12": {"Vzz_1e21_V_per_m2": 3.44, "asymmetry": 0.09}, "Br1": {"Vzz_1e21_V_per_m2": 38.3, "asymmetry": 0.07, "isotope": "79Br", "quadrupole_coupling_size_MHz": 286, "highest_NQR_line_MHz": 143}, "Br2": {"Vzz_1e21_V_per_m2": -18.3, "asymmetry": 0.77, "isotope": "79Br", "quadrupole_coupling_size_MHz": 136, "highest_NQR_line_MHz": 74.6}}}, "structure": {"cell": {"a": 7.873, "b": 8.787, "c": 10.069, "alpha": 107.06, "beta": 101.91, "gamma": 99.59}, "sites": [["N", "2i", 0.1939, 0.2297, 0.1068], ["N", "2i", 0.2918, 0.0128, 0.8894], ["H", "2i", 0.066, 0.37, 0.4083], ["H", "2i", 0.0991, 0.0963, 0.422], ["H", "2i", 0.1295, 0.4466, 0.2016], ["H", "2i", 0.1881, 0.9077, 0.2225], ["H", "2i", 0.2551, 0.848, 0.9999], ["H", "2i", 0.3143, 0.073, 0.6566], ["H", "2i", 0.3492, 0.7052, 0.858], ["H", "2i", 0.3659, 0.8858, 0.438], ["H", "2i", 0.3988, 0.5238, 0.6439], ["H", "2i", 0.4093, 0.6133, 0.4308], ["Hg", "2i", 0.2793, 0.3039, 0.9216], ["C", "2i", 0.1077, 0.2855, 0.3264], ["C", "2i", 0.1261, 0.1336, 0.3334], ["C", "2i", 0.1427, 0.329, 0.2107], ["C", "2i", 0.176, 0.0291, 0.2235], ["C", "2i", 0.2093, 0.0812, 0.1113], ["C", "2i", 0.256, 0.97, 0.9935], ["C", "2i", 0.3287, 0.9033, 0.7721], ["C", "2i", 0.3351, 0.9531, 0.653], ["C", "2i", 0.3536, 0.7477, 0.7677], ["C", "2i", 0.3639, 0.8484, 0.5311], ["C", "2i", 0.3831, 0.6446, 0.6458], ["C", "2i", 0.3883, 0.6943, 0.5271], ["Br", "2i", 0.0628, 0.3157, 0.6994], ["Br", "2i", 0.3873, 0.6356, 0.1228]], "relaxed_in": "r²SCAN+rVV10", "starting_structure": "a measured one from the Crystallography Open Database"}, "ground_state": {"method": "r²SCAN+rVV10", "program": "dft", "energy_above_hull_meV_per_atom": 246, "magnetic_order": "none"}, "notes_on_the_results": {"notes": ["Where the asymmetry is near 1, Vzz's sign and axis say little."]}, "run_times": {"this_property": ["r²SCAN+rVV10 single point with electric field gradients (54 atoms, 80 k-points): 69 s on 4 vCPUs (Intel Xeon)."]}}